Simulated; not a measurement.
{"formula": "Ce3PrPm2N6", "space_group": "C2/m", "property": "plasma frequency and Fermi velocity", "method": {"name": "r²SCAN", "program": "Our DFT code and BoltzTraP2 26.3.1", "known_error": "In our tests on 28 metals, its plasma frequencies missed the measured ones by 13% in the median and were mostly too high, most of all in the magnets Fe and FeSn, at 1.7 and 2.6 times the measured."}, "notes": ["BoltzTraP2 interpolated the bands from 3496 irreducible k-points. The sums over the Fermi surface are at 300 K, without spin–orbit coupling. The plasma frequency is Drude's, unscreened. All electrons are taken to have one mean free path λ, which isn't calculated. Correlations that make electrons heavier are left out.", "These are the figures of the magnetic order that is given, and can change much with that order.", "Where Ce's 4f states lie at the Fermi level, their correlation can make the real velocity and plasma frequency far lower.", "The remaining notes are on the crystal's structure and ground state.", "Pr and Pm are calculated as trivalent, with their 4f electrons held in the core, so those moments and levels are left out. Their PAW files are pslibrary's, regenerated with an added f projector that was set by agreement with VASP.", "r²SCAN leaves the 4f electron of trivalent Ce at the Fermi level, which can make an insulator a metal. A partly filled 4f shell has several states in r²SCAN, and a calculation can end in one that is up to 0.1 eV per atom above the lowest.", "r²SCAN can give a metal moments that are too large, or that the real one lacks, and can choose the wrong order."], "values": {"plasma_frequency_eV": 2.31, "rms_fermi_velocity_1e5_m_per_s": 2.52, "resistivity_times_mean_free_path_1e-16_ohm_m2": 27.3, "lowest_plasma_frequency_eV": 1.86, "highest_plasma_frequency_eV": 2.51, "resistivity_times_mean_free_path_along_best_axis_1e-16_ohm_m2": 23.6, "resistivity_times_mean_free_path_along_worst_axis_1e-16_ohm_m2": 39.8}, "structure": {"cell": {"a": 6.241, "b": 10.809, "c": 6.244, "beta": 109.44}, "sites": [["Ce", "2a", 0, 0, 0], ["Ce", "4g", 0, 0.3329, 0], ["Pr", "2d", 0, 0.5, 0.5], ["Pm", "4h", 0, 0.1666, 0.5], ["N", "4i", 0.2486, 0, 0.7604], ["N", "8j", 0.244, 0.169, 0.239]], "relaxed_in": "r²SCAN", "starting_structure": "a calculated one from the Alexandria database"}, "ground_state": {"method": "r²SCAN", "program": "our DFT code", "energy_above_hull_meV_per_atom": 0, "magnetic_order_without_the_4f_moments_of_Pr_and_Pm": "antiferromagnetic"}, "notes_on_the_results": {"notes": ["The plasma frequency is 2.51 eV along b, 2.49 at 2° from a and 1.86 at 2° from the normal to the ab plane, with a root mean square of 2.31. On their own k-mesh, these sums have 0.53 states per eV and atom at the Fermi level.", "The resistivity times λ is 39.8 × 10⁻¹⁶ Ω m² at 2° from the normal to the ab plane and 23.6 across that direction, with a harmonic mean of 27.3."]}, "run_times": {"this_property": ["Our DFT code, r²SCAN single point with band energies, 18 runs (24 atoms, 256 k-points, spin-polarised): from 72 s (bands at 160 k-points) to 6.0 min (bands at 437 k-points) on 16 vCPUs, summing to 51 min.", "BoltzTraP2, band interpolation and Boltzmann transport, 4 runs (24 atoms, 18 bands): from 3 s (60 irreducible k-points) to 8 s (1,057 irreducible k-points) on 4 vCPUs (Intel Xeon), summing to 19 s.", "BoltzTraP2, band interpolation and Boltzmann transport (24 atoms, 18 bands, 3,496 irreducible k-points): 28 s on 32 vCPUs (AMD EPYC).", "Together these used 14 vCPU-hours."]}}